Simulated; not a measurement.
{"formula": "PtV2Te6", "space_group": "C2/m", "property": "one free layer's structure and bands, and the energy to peel it off the crystal", "method": {"name": "r²SCAN+rVV10", "program": "dft", "known_error": "Layers with moments or a Hubbard U are all but untested against measurement, and in our tests of r²SCAN+rVV10 on others its exfoliation energies lay within the wide scatter of measurements for three crystals and 35% under the one measurement for a fourth, and of gapless layers only graphene has been compared, whose work function it put 0.3 eV too low."}, "notes": ["Energies are for each Å² that the layer has in the crystal.", "The layer's values leave out spin–orbit coupling.", "The free layer keeps the order of spins that it has within the crystal, and no other was tried.", "r²SCAN can give a metal moments that the real one lacks, so the layer's may be false, and so may the bands that it has with them.", "The shortest contact between the crystal's layers is Te–Te.", "The layer was relaxed with about 14 Å of vacuum between its images, keeping its symmetry, and wasn't tested for distortions or unstable vibrations. Its cell is converged to about 0.3% by its stress, with any steps made between relaxations in fixed cells.", "The space group and the ground state are the bulk crystal's, as are the sizes of the errors in the later notes, though their warnings about the method hold for the layer too.", "The remaining notes are on the crystal's structure and ground state.", "r²SCAN+rVV10 can give a metal moments that are too large, or that the real one lacks, and can choose the wrong order."], "caution": "Some of these results are doubtful; see the notes after them.", "values": {"exfoliation_energy_meV_per_Å2": 23.7, "exfoliation_energy_meV_per_atom": 101, "exfoliation_energy_without_relaxing_the_layer_meV_per_Å2": 29.8, "layer_band_gap_eV": 0.0, "layer_states_at_fermi_level_per_eV_per_atom": 0.4, "layer_work_function_eV": 5.07, "layer_magnetic_order": "antiferromagnetic", "layer_thickness_between_outermost_nuclei_Å": 3.67, "layer_strain_when_freed_percent": {"least": -4.5, "greatest": -1.7}, "layer_spacing_in_the_crystal_Å": 6.09, "shortest_contact_between_layers_Å": 3.7}, "structure": {"free_layer": {"layer_group_in_its_standard_setting": "c2/m11", "cell": {"a": 3.694, "b": 19.579, "gamma": 90.0}, "columns": ["element", "x", "y", "height_Å", "moment_within_its_sphere_μB"], "atoms": [["Pt", 0.0, 0.0, 0.0, 0.0], ["Pt", 0.5, 0.5, 0.0, 0.0], ["V", 0.0, 0.6793, -0.029, 1.66], ["V", 0.5, 0.1793, -0.029, -1.66], ["V", 0.0, 0.3207, 0.029, -1.66], ["V", 0.5, 0.8207, 0.029, 1.66], ["Te", 0.0, 0.2225, -1.836, 0.13], ["Te", 0.5, 0.7225, -1.836, -0.13], ["Te", 0.0, 0.8874, -1.523, -0.11], ["Te", 0.5, 0.3874, -1.523, 0.11], ["Te", 0.0, 0.5603, -1.52, -0.04], ["Te", 0.5, 0.0603, -1.52, 0.04], ["Te", 0.0, 0.4397, 1.52, 0.04], ["Te", 0.5, 0.9397, 1.52, -0.04], ["Te", 0.0, 0.1126, 1.523, 0.11], ["Te", 0.5, 0.6126, 1.523, -0.11], ["Te", 0.0, 0.7775, 1.836, -0.13], ["Te", 0.5, 0.2775, 1.836, 0.13]], "relaxed_in": "r²SCAN+rVV10"}, "bulk_crystal": {"cell": {"a": 13.852, "b": 3.867, "c": 9.032, "beta": 104.07}, "sites": [["Pt", "2a", 0, 0, 0], ["V", "4i", 0.3151, 0, 0.6381], ["Te", "4i", 0.0398, 0, 0.3079], ["Te", "4i", 0.3196, 0, 0.3468], ["Te", "4i", 0.3617, 0, 0.9526]], "relaxed_in": "r²SCAN+rVV10", "starting_structure": "a calculated one from the Alexandria database"}}, "ground_state": {"method": "r²SCAN+rVV10", "program": "dft", "energy_above_hull_meV_per_atom": 67, "magnetic_order": "antiferromagnetic"}, "notes_on_the_results": {"notes": ["The cell given is the layer's magnetic one, with 2 times the area of its chemical cell.", "The layer's energy falls unusually far as it relaxes. That may mean that its electrons have settled in another state than the crystal's, and then its values are false."]}, "run_times": {"this_property": ["r²SCAN+rVV10 single point, 11 runs (18 atoms, spin-polarised): from 47 s (45 k-points, cell with vacuum) to 3.9 min (462 k-points) on 16 vCPUs (AMD EPYC), summing to 29 min.", "r²SCAN+rVV10 relaxation in a fixed cell, 6 runs (18 atoms, 42 k-points, spin-polarised, cell with vacuum): from 61 s to 1.7 min (both of those: 5 steps) on 16 vCPUs (AMD EPYC), summing to 7.5 min.", "r²SCAN+rVV10 single point with band energies (18 atoms, 45 k-points, bands at 69 k-points, spin-polarised, cell with vacuum): 2.2 min on 16 vCPUs (AMD EPYC).", "Together these used 10 vCPU-hours."]}}